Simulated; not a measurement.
{"formula": "Hg2CdS3", "space_group": "Cc", "property": "lattice thermal conductivity", "of": {"temperature_K": 600}, "method": {"name": "the phonons' Boltzmann equation with three-phonon, four-phonon and isotope scattering, and wave-like tunnelling between branches, on forces from r²SCAN+rVV10", "program": "The DFT code, phono3py 4.13 and FourPhonon 1.3, with our own scripts for the force constants", "known_error": "In our tests near 300 K, some in PBEsol, crystals that were too anharmonic for this method or had imaginary modes came out at 0.3 to 4 times the measured value."}, "notes": ["Hg and Cd are ordered here on sites with like surroundings, over which a real sample may mix them at random. The conductivity is the ordered model's. Scattering by disorder is left out, so the disordered alloy's may be several times lower, above all where it mixes unlike masses.", "An element's sites are numbered in the order in which the structure lists them.", "Wavevectors q are in the reciprocal axes of the conventional cell. After ≡ comes the shortest equivalent one.", "The values leave out spin–orbit coupling."], "caution": "Some of these results are doubtful; see the notes after them.", "structure": {"cell": {"a": 7.2, "b": 12.468, "c": 7.207, "beta": 109.52}, "sites": [["Hg", "4a", 0.0004, 0.0831, -0.0008], ["Hg", "4a", 0, 0.2507, 0.5], ["Cd", "4a", 0.4993, 0.0834, 0.4988], ["S", "4a", 0.3727, 0.4163, 0.1234], ["S", "4a", 0.3766, 0.0818, 0.1264], ["S", "4a", 0.3762, 0.249, 0.624]], "relaxed_in": "r²SCAN+rVV10", "starting_structure": "a calculated one from the Alexandria database"}, "values": {"conductivity_W_per_m_K": null}, "ground_state": {"method": "r²SCAN+rVV10", "program": "dft", "energy_above_hull_meV_per_atom": 32, "magnetic_order": "none"}, "notes_on_the_results": {"notes": ["The conductivity isn't settled, since in displacements as large as thermal motion's at 600 K the cubic forces are 37.4% of the harmonic ones, and we trust force constants of the lattice at rest only up to 30%. The fitted force constants give no imaginary phonon.", "Its phonons' widths are on average 27.7% of their frequencies, counting none as over 100%, where we trust this perturbation theory only up to 8%. Without four-phonon scattering, whose calculated rates are unsure once they are so high, the mean width would be 10.2%. The solution itself came to 0.33 W/(m K), as a mean over directions. That and the figures below may be far off, and count as no values. In our tests, crystals that were too anharmonic mostly came out at 0.4 to 0.9 times their measured conductivities, but CuI at 4 times. The force constants were fitted to the forces in 142 randomly displaced supercells, with Born charges found by perturbation theory with r²SCAN.", "By direction, the solution came to 0.33 W/(m K) along a, 0.32 along b and 0.35 along c.", "The heat capacity is 1.60 MJ/(m³ K). In displacements as large as classical thermal motion's, the cubic forces are 37% of the harmonic ones. The strongest bonds set that figure, which says little of a loosely held atom. Over all the modes, most of which carry little heat, the phonons' widths are on average 27.7% of their frequencies, and would be 10.2% without four-phonon scattering. Four-phonon collisions make 49% of the scattering of those that carry the heat.", "Half of the heat is carried by phonons below 44 cm⁻¹, and nine tenths below 115, in a spectrum that reaches 296 and whose widest gap runs from 121 to 191. Half is carried by free paths of over 1.5 nm, in modes that hold 1.3% of the heat capacity. Half is carried by phonons that are faster than 1.3 km/s, and half by those that live longer than 0.82 ps. These medians follow whichever modes still carry the heat, so more scattering can raise them.", "By frequency, in steps of 25 cm⁻¹ from zero, the shares of the heat are 41, 11, 21, 14, 4, 0, 0, 0, 3 and 3%, with 3% above 250. By branch, counted from the lowest at each wavevector, the first 6 carry 21, 17, 1, 1, 1 and 1%, and the other 30 together 58%.", "These are the 8 modes with the largest shares of the heat on this mesh of 810 wavevectors, each with its number of equivalent wavevectors, its frequency, speed and lifetime, and their joint share: branch 2 at q = (0, 1/5, 1/9), ×4, 14 cm⁻¹, 1.9 km/s, 8.3 ps, 3.2%; branch 1 at q = (1/9, 1/5, −1/9), ×4, 10 cm⁻¹, 1.8 km/s, 9.6 ps, 3.2%; branch 2 at q = (0, 1/5, 0), ×2, 11 cm⁻¹, 1.9 km/s, 12 ps, 2.7%; branch 2 at q = (1/9, 1/5, −1/9), ×4, 11 cm⁻¹, 1.7 km/s, 7.5 ps, 2.3%; branch 2 at q = (0, 0, 1/9), ×2, 6 cm⁻¹, 1.4 km/s, 17 ps, 1.9%; branch 1 at q = (1/9, 1/5, 0), ×4, 8 cm⁻¹, 1.3 km/s, 9.3 ps, 1.6%; branch 1 at q = (0, 1/5, 0), ×2, 6 cm⁻¹, 1.1 km/s, 18 ps, 1.4%; branch 2 at q = (1/9, 0, −1/9), ×2, 9 cm⁻¹, 1.4 km/s, 11 ps, 1.4%. The modes nearest Γ also stand for the longer waves that the mesh misses, so their shares, and those of the lowest frequencies, depend on the mesh. The four-phonon rates are sampled at random, so the lifetime and share of a mode that is scattered mostly that way can be far off.", "It would be 61% higher without four-phonon scattering, the same with one isotope of each element, and the same by relaxation times, which treat every collision as resisting the flow. Tunnelling between modes gives 71% of it, or 0.24 W/(m K), which is left out of the shares of the heat above. Our own correction for the longest sound waves, which phono3py's mesh samples poorly, gives 3% of the conductivity. In grains of 100 nm, whose walls scatter every phonon, it is 0.33 W/(m K), or 100% as much. Of the heat in those grains, tunnelling aside, half is carried below 51 cm⁻¹ and nine tenths below 117, and the lowest three branches carry 36%. With the bulk crystal's tunnelling, the conductivity within such a grain is 0.33 W/(m K) along a, 0.32 along b and 0.35 along c. Tunnelling isn't calculated again for the mean values without four-phonon scattering, with one isotope of each element and in grains, but is held at 0.24 W/(m K).", "By the fitted force constants, the lowest optical mode at Γ is 19 cm⁻¹, moving the atoms mostly along a, with 90% of its kinetic energy on Hg (45% on Hg2 and 45% on Hg1); and the lowest mode of the waves that double the cell, at the zone-boundary point q = (1, 0, 0) ≡ (0, 1, 0), is 17 cm⁻¹, with 92% of its kinetic energy on Hg (92% on Hg2). Under 40 cm⁻¹ the fit can be off by tens of cm⁻¹, and can hide a weak instability.", "At 600 K its phonons are strongly damped. Heat then also shifts their frequencies, which is left out, and can change the value by a third or more. This cell is nearly made up of copies of a smaller one, whose branches it folds together, so tunnelling's share isn't settled. In our test, on structures that a learned potential relaxed and with its forces, practically pure MgO, Si and AlN in cells of 16 to 64 atoms got 11 to 25% less conductivity than in their own cells, and up to 22% of it counted as tunnelling, against under 1%.", "A separate calculation of its harmonic spectrum, by frozen waves, found no imaginary mode at its own wavevectors.", "The remaining notes are on the crystal's structure and ground state.", "In r²SCAN+rVV10, a gap as narrow as this crystal's is often half the real one, or less."]}, "run_times": {"this_property": ["Drawing of randomly displaced supercells: 1 s on 4 vCPUs (AMD EPYC).", "r²SCAN+rVV10 single point, 146 runs: from 18 s (36 atoms, 16 k-points) to 1.8 min (60 atoms, 24 k-points) on 16 vCPUs, summing to 98 min.", "r²SCAN DFPT permittivity and Born charges with their ground state (12 atoms, 135 k-points, further k-points of its own for the field's response): 2.2 min on 16 vCPUs (AMD EPYC).", "phono3py and FourPhonon, phonon Boltzmann transport with three-phonon scattering and randomly sampled four-phonon processes, after a fit of force constants to given forces (12 atoms, 810 three-phonon q-points): 9.0 min on 16 vCPUs (Intel Xeon).", "Together these used 29 vCPU-hours."]}}